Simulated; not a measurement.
{"material": "amorphous Zr₀.₆Ta₀.₄O₂.₂ on GaP", "family": "amorphous insulators on silicon, germanium and other cubic channels", "design": {"channel": "GaP", "host": "Zr", "guest": "Ta", "share": 0.4, "nitrogen": 0}, "what": "one periodic stack of amorphous Zr₀.₆Ta₀.₄O₂.₂ and GaP(001), with two interfaces", "formula": "Ga48Ta14Zr21O89P40", "method": "A stack is periodic, with two abrupt interfaces on GaP(001), and has no native oxide, interlayer, hydrogen or fixed charge. Both of the channel's faces end in Ga. The insulator has just enough extra anions to take the electrons of the faces' cut bonds. The insulator was melted and quenched between the faces by the learned potential PET-MAD, with every mass set to 25 u, under restraints that keep the channel whole, its back bonds free of anions, the anions apart and the film unpolarised. Then r²SCAN relaxed it for up to about eight steps at one k-point, with the channel's inner planes held, and lined up the two sides by the potentials at their atoms. The insulator's edges are medians over 6 cells of the glass alone, which PET-MAD quenched and r²SCAN relaxed. They are from PBE0 with 1/ε∞ of exact exchange, in one snapshot of PET-MAD's zero-point and 300 K vibrations. The channel's edges are HSE06's at r²SCAN's lattice, with the valence edge raised as spin–orbit coupling raises r²SCAN's. The code is our DFT code, but for the channel's lattice and spin–orbit shift and the glass's ε∞, which are VASP's.", "check_against_measurements": {"summary": "This method failed its check, against internal photoemission from one group on 12 channels and photoemission from seven groups on silicon. Between channels, a change in the insulator's conduction edge over the channel's valence edge was 0.68 eV off (root mean square), where 0.5 was allowed and predicting no change gives 0.70. A change of insulator was 0.69 eV off for electrons, against 0.64, and 0.87 for holes, against 0.92. Without silica, both were about twice as far off as predicting no change. Against internal photoemission, the conduction edges of insulators other than silica lay 0.5 eV too low on silicon, on average, and 0.5 eV too high on germanium. Barriers for holes were 0.7 eV too high on average, and Al₂O₃'s and HfO₂'s on silicon 0.9 to 2.3 eV too high. Nine of the alloy channels weren't compared, SiGe among them. The channel's gap, which the barrier for electrons subtracts, is unchecked, as are the density, the permittivity and the bonds.", "properties": {}}, "caveats": ["The potential feels no long-range field, and it sets where the ions near the interface end up, and so the interface's dipole. Melting eight pairs again in r²SCAN moved their mean barriers by up to 0.7 eV, and the standard errors leave that out.", "A stack has a gap if r²SCAN gives it over 0.3 eV at its one k-point. The others are averaged in, and the mean is unsound if they are the majority.", "By our own rule, a cell is partly crystallised if its cations' strongest Bragg peak is over half a perfect crystal's. Glassy ones have 0.15 to 0.4 of it, and some lie between.", "The hybrid's gaps of these glasses can miss those of real films by about 2 eV either way. Silica's is 9.9 eV against a measured 8.9 (Afanas'ev and Stesmans, 2000)."], "this_stack": {"electron_barrier_ev": 0.829, "hole_barrier_ev": 2.421, "r2scan_gap_at_one_k_point_ev": 2.32}, "mean_of_all_stacks": {"electron_barrier_ev": 0.908, "hole_barrier_ev": 2.342, "percent_with_a_gap": 100.0}, "partly_crystallised": false, "strongest_bragg_peak_of_the_cations": 0.293, "mean_atom_of_the_channel_faces": {"bonds_to_insulator_anions": 2.0, "bonds_to_insulator_cations": 0.0, "bonds_along_the_face": 0.0, "share_with_under_four_bonds": 0.0}, "largest_force_left_ev_angstrom": 0.119, "quench_ps": 13.8, "structure_from_learned_potential": {"lattice_angstrom": [[10.9, 0.0, 0.0], [0.0, 10.9, 0.0], [0.0, 0.0, 30.23]], "sites_fractional": [["Ga", 0.0178, 0.0135, 0.4467], ["Ga", 0.2207, 0.2455, 0.4536], ["Ga", 0.9647, 0.4576, 0.4502], ["Ga", 0.2678, 0.7765, 0.4566], ["Ga", 0.509, 0.0109, 0.447], ["Ga", 0.7306, 0.2328, 0.4446], ["Ga", 0.5254, 0.5045, 0.4516], ["Ga", 0.7245, 0.725, 0.4487], ["P", 0.1157, 0.3709, 0.4049], ["P", 0.3696, 0.1346, 0.409], ["P", 0.1328, 0.8753, 0.4059], ["P", 0.3719, 0.6234, 0.4123], ["P", 0.6219, 0.3716, 0.4013], ["P", 0.8727, 0.1175, 0.4041], ["P", 0.6221, 0.872, 0.4047], ["P", 0.8744, 0.618, 0.4079], ["Ga", 0.9953, 0.2456, 0.3592], ["Ga", 0.253, 0.0034, 0.361], ["Ga", 0.0006, 0.7468, 0.3624], ["Ga", 0.2485, 0.5031, 0.3631], ["Ga", 0.4949, 0.249, 0.3598], ["Ga", 0.7472, 0.9942, 0.3597], ["Ga", 0.4935, 0.7453, 0.3621], ["Ga", 0.7512, 0.4984, 0.3599], ["P", 0.125, 0.125, 0.3155], ["P", 0.375, 0.375, 0.3155], ["P", 0.125, 0.625, 0.3155], ["P", 0.375, 0.875, 0.3155], ["P", 0.625, 0.125, 0.3155], ["P", 0.875, 0.375, 0.3155], ["P", 0.625, 0.625, 0.3155], ["P", 0.875, 0.875, 0.3155], ["Ga", 0.0, 0.0, 0.2704], ["Ga", 0.25, 0.25, 0.2704], ["Ga", 0.0, 0.5, 0.2704], ["Ga", 0.25, 0.75, 0.2704], ["Ga", 0.5, 0.0, 0.2704], ["Ga", 0.75, 0.25, 0.2704], ["Ga", 0.5, 0.5, 0.2704], ["Ga", 0.75, 0.75, 0.2704], ["P", 0.125, 0.375, 0.2254], ["P", 0.375, 0.125, 0.2254], ["P", 0.125, 0.875, 0.2254], ["P", 0.375, 0.625, 0.2254], ["P", 0.625, 0.375, 0.2254], ["P", 0.875, 0.125, 0.2254], ["P", 0.625, 0.875, 0.2254], ["P", 0.875, 0.625, 0.2254], ["Ga", 0.0, 0.25, 0.1803], ["Ga", 0.25, 0.0, 0.1803], ["Ga", 0.0, 0.75, 0.1803], ["Ga", 0.25, 0.5, 0.1803], ["Ga", 0.5, 0.25, 0.1803], ["Ga", 0.75, 0.0, 0.1803], ["Ga", 0.5, 0.75, 0.1803], ["Ga", 0.75, 0.5, 0.1803], ["P", 0.125, 0.125, 0.1352], ["P", 0.375, 0.375, 0.1352], ["P", 0.125, 0.625, 0.1352], ["P", 0.375, 0.875, 0.1352], ["P", 0.625, 0.125, 0.1352], ["P", 0.875, 0.375, 0.1352], ["P", 0.625, 0.625, 0.1352], ["P", 0.875, 0.875, 0.1352], ["Ga", 0.9991, 0.0031, 0.0877], ["Ga", 0.254, 0.2462, 0.0862], ["Ga", 0.0087, 0.4891, 0.0908], ["Ga", 0.2429, 0.7566, 0.0912], ["Ga", 0.5007, 0.0036, 0.0875], ["Ga", 0.7466, 0.2521, 0.0899], ["Ga", 0.5002, 0.5001, 0.0891], ["Ga", 0.7552, 0.7453, 0.09], ["P", 0.1355, 0.3775, 0.0399], ["P", 0.3791, 0.1274, 0.0361], ["P", 0.1273, 0.8762, 0.0399], ["P", 0.3703, 0.6336, 0.0484], ["P", 0.6247, 0.3776, 0.0421], ["P", 0.8704, 0.1306, 0.0452], ["P", 0.6387, 0.8804, 0.0459], ["P", 0.8753, 0.6041, 0.0492], ["Ga", 0.9877, 0.2636, 1.0], ["Ga", 0.2818, 0.9692, 0.9927], ["Ga", 0.005, 0.7224, 0.0067], ["Ga", 0.2453, 0.5341, 0.9974], ["Ga", 0.5283, 0.2484, 0.9902], ["Ga", 0.7336, 0.0219, 0.9963], ["Ga", 0.4989, 0.7641, 0.0088], ["Ga", 0.7699, 0.4779, 0.9959], ["O", 0.6116, 0.1043, 0.6088], ["O", 0.4016, 0.5503, 0.7749], ["O", 0.4511, 0.1136, 0.5354], ["Ta", 0.0871, 0.1402, 0.7297], ["O", 0.6057, 0.4086, 0.6567], ["Zr", 0.3376, 0.6441, 0.8366], ["O", 0.1956, 0.7341, 0.8821], ["O", 0.2976, 0.4355, 0.6573], ["O", 0.2564, 0.2699, 0.8629], ["O", 0.9604, 0.6116, 0.8995], ["Ta", 0.847, 0.605, 0.5967], ["O", 0.3358, 0.626, 0.6953], ["O", 0.2543, 0.9747, 0.9309], ["O", 0.2069, 0.5243, 0.8504], ["O", 0.5899, 0.6537, 0.717], ["Ta", 0.5798, 0.2386, 0.6507], ["O", 0.6992, 0.9247, 0.6742], ["O", 0.4979, 0.3913, 0.4949], ["O", 0.3484, 0.7709, 0.5654], ["O", 0.7178, 0.4977, 0.9359], ["O", 0.3414, 0.4782, 0.5701], ["O", 0.9529, 0.1352, 0.6941], ["O", 0.4676, 0.4687, 0.8583], ["Zr", 0.5355, 0.5444, 0.9221], ["O", 0.8622, 0.7469, 0.976], ["O", 0.7216, 0.7076, 0.88], ["O", 0.7465, 0.5189, 0.5603], ["O", 0.7823, 0.0143, 0.5527], ["Zr", 0.2862, 0.9159, 0.7833], ["O", 0.7988, 0.964, 0.9424], ["Zr", 0.0701, 0.0857, 0.545], ["O", 0.1728, 0.7526, 0.5048], ["O", 0.8009, 0.799, 0.4954], ["Zr", 0.0778, 0.2659, 0.8518], ["O", 0.4216, 0.8758, 0.9715], ["Ta", 0.6002, 0.4416, 0.8142], ["O", 0.0279, 0.8801, 0.9215], ["O", 0.9211, 0.9874, 0.7553], ["Zr", 0.8525, 0.3657, 0.5402], ["O", 0.1101, 0.9098, 0.8153], ["O", 0.0166, 0.4622, 0.5083], ["O", 0.9676, 0.4175, 0.8326], ["O", 0.6343, 0.1092, 0.4758], ["O", 0.5689, 0.9134, 0.5572], ["O", 0.8845, 0.9248, 0.8592], ["Zr", 0.276, 0.2526, 0.642], ["Zr", 0.2821, 0.449, 0.7262], ["Ta", 0.1376, 0.565, 0.9076], ["Ta", 0.2938, 0.9302, 0.667], ["O", 0.1216, 0.1245, 0.4779], ["Zr", 0.7789, 0.0529, 0.7116], ["O", 0.761, 0.7775, 0.5915], ["O", 0.481, 0.7941, 0.7942], ["O", 0.113, 0.6262, 0.9724], ["Ta", 0.6337, 0.1031, 0.5469], ["O", 0.592, 0.92, 0.8655], ["O", 0.2459, 0.3291, 0.5064], ["Ta", 0.4965, 0.1963, 0.7635], ["O", 0.614, 0.3835, 0.7541], ["O", 0.7277, 0.4123, 0.8518], ["O", 0.6489, 0.111, 0.7526], ["Ta", 0.9279, 0.8762, 0.8022], ["O", 0.9651, 0.7102, 0.7935], ["O", 0.4645, 0.1899, 0.6928], ["Ta", 0.4384, 0.6969, 0.7405], ["O", 0.3952, 0.9, 0.4817], ["O", 0.4529, 0.1103, 0.9039], ["O", 0.383, 0.8632, 0.7182], ["Ta", 0.6316, 0.7791, 0.8324], ["Zr", 0.6946, 0.5061, 0.7044], ["Zr", 0.9752, 0.5303, 0.7817], ["O", 0.5537, 0.6472, 0.9716], ["O", 0.0858, 0.0808, 0.873], ["Zr", 0.8583, 0.7847, 0.9151], ["O", 0.6317, 0.1322, 0.9711], ["O", 0.9651, 0.7113, 0.563], ["O", 0.2198, 0.8011, 0.6387], ["O", 0.5296, 0.2594, 0.8234], ["O", 0.4703, 0.7008, 0.8807], ["Zr", 0.3431, 0.6085, 0.6235], ["O", 0.3994, 0.0671, 0.7787], ["O", 0.7304, 0.1999, 0.6756], ["O", 0.8875, 0.3743, 0.9688], ["O", 0.8365, 0.3486, 0.4723], ["O", 0.3255, 0.9188, 0.8518], ["O", 0.0142, 0.9325, 0.5806], ["O", 0.7507, 0.8368, 0.7932], ["O", 0.2661, 0.7339, 0.7817], ["Zr", 0.142, 0.4471, 0.559], ["O", 0.1879, 0.9925, 0.728], ["Zr", 0.6031, 0.852, 0.6241], ["O", 0.1785, 0.2789, 0.5878], ["Zr", 0.4246, 0.2747, 0.8809], ["O", 0.4373, 0.2667, 0.6077], ["O", 0.6172, 0.6245, 0.4736], ["Zr", 0.9319, 0.0721, 0.9144], ["O", 0.6911, 0.264, 0.5461], ["O", 0.0664, 0.2027, 0.7865], ["O", 0.3686, 0.3158, 0.7568], ["O", 0.7998, 0.5872, 0.6549], ["O", 0.2189, 0.0748, 0.6476], ["Ta", 0.867, 0.8639, 0.5455], ["Zr", 0.4466, 0.9343, 0.9047], ["O", 0.9751, 0.9654, 0.5028], ["Zr", 0.4043, 0.3209, 0.5409], ["O", 0.6301, 0.6074, 0.8061], ["Ta", 0.3959, 0.9254, 0.5454], ["O", 0.1806, 0.2669, 0.7035], ["O", 0.8432, 0.4927, 0.7412], ["O", 0.2332, 0.9846, 0.5562], ["O", 0.2989, 0.5283, 0.9379], ["O", 0.9039, 0.238, 0.8856], ["O", 0.0714, 0.4028, 0.9085], ["O", 0.9626, 0.466, 0.5899], ["O", 0.5062, 0.6983, 0.629], ["O", 0.1233, 0.4934, 0.7487], ["Ta", 0.1589, 0.915, 0.8825], ["O", 0.0268, 0.1388, 0.9623], ["Zr", 0.8719, 0.4266, 0.8992], ["Zr", 0.1473, 0.7872, 0.5684], ["O", 0.9547, 0.2208, 0.5534], ["O", 0.1684, 0.6093, 0.5927], ["O", 0.4268, 0.9433, 0.628], ["O", 0.4888, 0.354, 0.9403]]}, "structure_after_r2scan": {"lattice_angstrom": [[10.9, 0.0, 0.0], [0.0, 10.9, 0.0], [0.0, 0.0, 30.23]], "sites_fractional": [["Ga", 0.0201, 0.0164, 0.4465], ["Ga", 0.2237, 0.2503, 0.4539], ["Ga", 0.9675, 0.4618, 0.4506], ["Ga", 0.2685, 0.7797, 0.4569], ["Ga", 0.5149, 0.0161, 0.4466], ["Ga", 0.7349, 0.2383, 0.4456], ["Ga", 0.5284, 0.509, 0.4525], ["Ga", 0.7271, 0.7266, 0.45], ["P", 0.117, 0.3737, 0.405], ["P", 0.3721, 0.1377, 0.4093], ["P", 0.1336, 0.8767, 0.4061], ["P", 0.373, 0.6255, 0.4133], ["P", 0.6239, 0.3748, 0.4021], ["P", 0.8741, 0.1205, 0.4047], ["P", 0.6254, 0.8737, 0.4054], ["P", 0.8753, 0.6203, 0.4083], ["Ga", 0.9969, 0.2473, 0.3592], ["Ga", 0.2545, 0.0047, 0.361], ["Ga", 0.0011, 0.7479, 0.3621], ["Ga", 0.2503, 0.5047, 0.3629], ["Ga", 0.4974, 0.2513, 0.3598], ["Ga", 0.7492, 0.9963, 0.3597], ["Ga", 0.495, 0.747, 0.3624], ["Ga", 0.7529, 0.5003, 0.3599], ["P", 0.125, 0.125, 0.3155], ["P", 0.375, 0.375, 0.3155], ["P", 0.125, 0.625, 0.3155], ["P", 0.375, 0.875, 0.3155], ["P", 0.625, 0.125, 0.3155], ["P", 0.875, 0.375, 0.3155], ["P", 0.625, 0.625, 0.3155], ["P", 0.875, 0.875, 0.3155], ["Ga", 0.0, 0.0, 0.2704], ["Ga", 0.25, 0.25, 0.2704], ["Ga", 0.0, 0.5, 0.2704], ["Ga", 0.25, 0.75, 0.2704], ["Ga", 0.5, 0.0, 0.2704], ["Ga", 0.75, 0.25, 0.2704], ["Ga", 0.5, 0.5, 0.2704], ["Ga", 0.75, 0.75, 0.2704], ["P", 0.125, 0.375, 0.2254], ["P", 0.375, 0.125, 0.2254], ["P", 0.125, 0.875, 0.2254], ["P", 0.375, 0.625, 0.2254], ["P", 0.625, 0.375, 0.2254], ["P", 0.875, 0.125, 0.2254], ["P", 0.625, 0.875, 0.2254], ["P", 0.875, 0.625, 0.2254], ["Ga", 0.0, 0.25, 0.1803], ["Ga", 0.25, 0.0, 0.1803], ["Ga", 0.0, 0.75, 0.1803], ["Ga", 0.25, 0.5, 0.1803], ["Ga", 0.5, 0.25, 0.1803], ["Ga", 0.75, 0.0, 0.1803], ["Ga", 0.5, 0.75, 0.1803], ["Ga", 0.75, 0.5, 0.1803], ["P", 0.125, 0.125, 0.1352], ["P", 0.375, 0.375, 0.1352], ["P", 0.125, 0.625, 0.1352], ["P", 0.375, 0.875, 0.1352], ["P", 0.625, 0.125, 0.1352], ["P", 0.875, 0.375, 0.1352], ["P", 0.625, 0.625, 0.1352], ["P", 0.875, 0.875, 0.1352], ["Ga", 0.999, 0.0028, 0.0887], ["Ga", 0.255, 0.2464, 0.0866], ["Ga", 0.0091, 0.4889, 0.0919], ["Ga", 0.2441, 0.7554, 0.0909], ["Ga", 0.4995, 0.0048, 0.087], ["Ga", 0.7457, 0.2522, 0.0902], ["Ga", 0.4989, 0.5016, 0.0893], ["Ga", 0.7533, 0.7472, 0.0905], ["P", 0.1324, 0.3753, 0.0414], ["P", 0.3811, 0.1334, 0.0358], ["P", 0.1276, 0.8787, 0.0413], ["P", 0.3679, 0.6311, 0.047], ["P", 0.6258, 0.3805, 0.0432], ["P", 0.8679, 0.1268, 0.0465], ["P", 0.6349, 0.8784, 0.0455], ["P", 0.878, 0.6081, 0.0515], ["Ga", 0.9866, 0.2582, 0.0021], ["Ga", 0.2771, 0.977, 0.9944], ["Ga", 0.0048, 0.7274, 0.0082], ["Ga", 0.2362, 0.5292, 0.9981], ["Ga", 0.5336, 0.2585, 0.9879], ["Ga", 0.7303, 0.0222, 0.9974], ["Ga", 0.4932, 0.7642, 0.0071], ["Ga", 0.7784, 0.4787, 0.0007], ["O", 0.6171, 0.11, 0.6097], ["O", 0.4073, 0.5575, 0.7761], ["O", 0.455, 0.1216, 0.5361], ["Ta", 0.1047, 0.1574, 0.7284], ["O", 0.6141, 0.4167, 0.6583], ["Zr", 0.3299, 0.644, 0.8381], ["O", 0.1979, 0.736, 0.8852], ["O", 0.3134, 0.4467, 0.6574], ["O", 0.2508, 0.2791, 0.8651], ["O", 0.9532, 0.6141, 0.9019], ["Ta", 0.8527, 0.6135, 0.5985], ["O", 0.3424, 0.6376, 0.6963], ["O", 0.2476, 0.9797, 0.9329], ["O", 0.1914, 0.5306, 0.8493], ["O", 0.5956, 0.6633, 0.7196], ["Ta", 0.5884, 0.2465, 0.6512], ["O", 0.7016, 0.932, 0.6758], ["O", 0.5044, 0.3928, 0.4953], ["O", 0.3543, 0.7848, 0.5688], ["O", 0.7366, 0.5134, 0.9419], ["O", 0.3492, 0.4883, 0.5693], ["O", 0.9588, 0.1416, 0.7009], ["O", 0.457, 0.4828, 0.8589], ["Zr", 0.57, 0.562, 0.9159], ["O", 0.8606, 0.7572, 0.979], ["O", 0.7013, 0.7074, 0.8878], ["O", 0.7531, 0.5234, 0.5631], ["O", 0.7842, 0.0169, 0.5531], ["Zr", 0.2873, 0.923, 0.7865], ["O", 0.7933, 0.9641, 0.9434], ["Zr", 0.0747, 0.0924, 0.5443], ["O", 0.1814, 0.764, 0.5077], ["O", 0.8068, 0.7992, 0.4966], ["Zr", 0.0739, 0.2671, 0.8534], ["O", 0.4203, 0.8873, 0.9731], ["Ta", 0.592, 0.4536, 0.8149], ["O", 0.0265, 0.8798, 0.9248], ["O", 0.9062, 0.9752, 0.7567], ["Zr", 0.8604, 0.3738, 0.5414], ["O", 0.1071, 0.9088, 0.8181], ["O", 0.0208, 0.4711, 0.509], ["O", 0.9555, 0.4131, 0.8333], ["O", 0.6384, 0.1137, 0.4771], ["O", 0.5681, 0.9232, 0.5586], ["O", 0.8857, 0.9242, 0.863], ["Zr", 0.2861, 0.2656, 0.6427], ["Zr", 0.2858, 0.4618, 0.7263], ["Ta", 0.1302, 0.5672, 0.9084], ["Ta", 0.2957, 0.9431, 0.6711], ["O", 0.1248, 0.1278, 0.4777], ["Zr", 0.7807, 0.0591, 0.7138], ["O", 0.7667, 0.7845, 0.5928], ["O", 0.4821, 0.8121, 0.7946], ["O", 0.108, 0.6289, 0.974], ["Ta", 0.6393, 0.11, 0.5474], ["O", 0.5889, 0.9338, 0.8707], ["O", 0.2489, 0.3357, 0.5066], ["Ta", 0.498, 0.2054, 0.7651], ["O", 0.6172, 0.3941, 0.7559], ["O", 0.7065, 0.4325, 0.8601], ["O", 0.6508, 0.1212, 0.7545], ["Ta", 0.9228, 0.8734, 0.805], ["O", 0.9618, 0.708, 0.7981], ["O", 0.4739, 0.1999, 0.6937], ["Ta", 0.4434, 0.7063, 0.7424], ["O", 0.3979, 0.9059, 0.4812], ["O", 0.4435, 0.1316, 0.9105], ["O", 0.3808, 0.8703, 0.7214], ["Ta", 0.6161, 0.7897, 0.8381], ["Zr", 0.7013, 0.5156, 0.7058], ["Zr", 0.9794, 0.5307, 0.7844], ["O", 0.5443, 0.6511, 0.9677], ["O", 0.0809, 0.0838, 0.8746], ["Zr", 0.854, 0.7844, 0.9179], ["O", 0.6376, 0.1396, 0.9718], ["O", 0.9727, 0.7196, 0.5656], ["O", 0.2144, 0.8232, 0.6412], ["O", 0.5236, 0.2709, 0.8253], ["O", 0.4666, 0.7129, 0.878], ["Zr", 0.3564, 0.6141, 0.6229], ["O", 0.3997, 0.0769, 0.7798], ["O", 0.7379, 0.207, 0.6765], ["O", 0.8875, 0.3699, 0.9721], ["O", 0.8411, 0.353, 0.4739], ["O", 0.3214, 0.9344, 0.8545], ["O", 0.0187, 0.9421, 0.5809], ["O", 0.7463, 0.8347, 0.8016], ["O", 0.2698, 0.7399, 0.7843], ["Zr", 0.148, 0.4594, 0.5594], ["O", 0.19, 0.0014, 0.7325], ["Zr", 0.6072, 0.8636, 0.625], ["O", 0.189, 0.2941, 0.589], ["Zr", 0.4192, 0.2936, 0.8835], ["O", 0.4463, 0.2762, 0.6079], ["O", 0.6191, 0.628, 0.4759], ["Zr", 0.9262, 0.0728, 0.9163], ["O", 0.7001, 0.2692, 0.5484], ["O", 0.0804, 0.21, 0.786], ["O", 0.3724, 0.3256, 0.7561], ["O", 0.809, 0.595, 0.6569], ["O", 0.2187, 0.0942, 0.6563], ["Ta", 0.8734, 0.8686, 0.5456], ["Zr", 0.4397, 0.956, 0.9081], ["O", 0.9785, 0.9694, 0.5031], ["Zr", 0.4073, 0.3267, 0.5408], ["O", 0.6251, 0.6181, 0.8095], ["Ta", 0.3978, 0.9355, 0.5436], ["O", 0.1844, 0.2947, 0.7022], ["O", 0.8478, 0.4981, 0.743], ["O", 0.239, 0.9978, 0.5585], ["O", 0.2766, 0.5105, 0.9385], ["O", 0.8961, 0.2381, 0.8879], ["O", 0.0624, 0.4034, 0.9083], ["O", 0.9715, 0.4759, 0.591], ["O", 0.5159, 0.7067, 0.6303], ["O", 0.1294, 0.5046, 0.7511], ["Ta", 0.1525, 0.9164, 0.8844], ["O", 0.0256, 0.1354, 0.9638], ["Zr", 0.8691, 0.4249, 0.9024], ["Zr", 0.1543, 0.7984, 0.5715], ["O", 0.9634, 0.2294, 0.555], ["O", 0.1789, 0.6202, 0.5953], ["O", 0.4323, 0.9548, 0.635], ["O", 0.5044, 0.3705, 0.939]]}, "definitions": "The barrier for holes is the channel's valence edge less the insulator's, and that for electrons is the insulator's conduction edge less the channel's. By our own rule, the glass's valence edge passes over one filled level for every 20 anions, which in oxides usually puts it 0.2 to 0.7 eV under the highest, and with nitrogen can put it further. Its conduction edge passes over up to as many empty levels that are spread over fewer than ten atoms.", "run_times": ["r²SCAN and HSE06 on the channel's crystal in our DFT code (8 atoms): 15 s on 16 vCPUs (AMD EPYC).", "melt, quench and vibrations of the glass with PET-MAD, 6 runs (96 atoms): 2,016 to 2,925 s each on 4 vCPUs (AMD EPYC).", "r²SCAN relaxation of the glass in our DFT code, 6 runs (96 atoms): 234 to 653 s each on 16 vCPUs (AMD EPYC, Intel Xeon).", "levels of the glass in our DFT code, once with HSE06 and twice with dielectric-dependent PBE0, 6 runs (96 atoms): 194 to 673 s each on 16 vCPUs (AMD EPYC, Intel Xeon).", "melt and quench of the insulator on the channel with PET-MAD, 10 runs (212 atoms): 837 to 1,239 s each on 16 vCPUs (AMD EPYC).", "r²SCAN relaxation of the stack in our DFT code, 10 runs (212 atoms): 173 to 340 s each on 16 vCPUs (AMD EPYC, Intel Xeon)."]}